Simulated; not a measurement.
{"formula": "Sr2MgIr3As4", "space_group": "P-4m2", "property": "electric field gradients and quadrupole couplings", "method": {"name": "r²SCAN", "program": "dft", "known_error": "These runs use's own PAW data, which differ from the ground state's."}, "notes": ["The gradients are for atoms at rest. Vzz is the tensor's principal value of largest size. A coupling is the size of eQVzz/h, for the isotope's tabulated quadrupole moment Q (Stone, IAEA, INDC(NDS)-0833, 2021). A site's number counts its element's sites in the structure's order.", "Spin–orbit coupling is left out, which can move the gradients at and beside Ir. In our tests it moved some heavy elements' by next to nothing, and Bi's in Bi₂Se₃ by over half."], "caution": "Some of these results are doubtful; see the notes after them.", "structure": {"cell": {"a": 4.385, "c": 10.219}, "sites": [["Sr", "2g", 0, 0.5, 0.2613], ["Mg", "1a", 0, 0, 0], ["Ir", "1b", 0.5, 0.5, 0], ["Ir", "2g", 0, 0.5, 0.6093], ["As", "1c", 0.5, 0.5, 0.5], ["As", "1d", 0, 0, 0.5], ["As", "2g", 0, 0.5, 0.8558]], "relaxed_in": "r²SCAN", "starting_structure": "a calculated one from the Alexandria database"}, "values": {"sites": {"Sr": {"Vzz_1e21_V_per_m2": -1.22, "asymmetry": 0.37, "isotope": "87Sr", "quadrupole_coupling_size_MHz": 9.0, "highest_NQR_line_MHz": 1.48}, "Mg": {"Vzz_1e21_V_per_m2": 0.31, "asymmetry": 0.0, "isotope": "25Mg", "quadrupole_coupling_size_MHz": 1.51, "highest_NQR_line_MHz": 0.453}, "Ir1": {"Vzz_1e21_V_per_m2": -2.56, "asymmetry": 0.0, "Vzz_axis": "along c", "isotope": "191Ir", "quadrupole_coupling_size_MHz": 50.5, "highest_NQR_line_MHz": 25.2}, "Ir2": {"Vzz_1e21_V_per_m2": -8.31, "asymmetry": 0.74, "Vzz_axis": "along c (towards a neighbouring As)", "isotope": "191Ir", "quadrupole_coupling_size_MHz": 164, "highest_NQR_line_MHz": 89.1}, "As1": {"Vzz_1e21_V_per_m2": -6.22, "asymmetry": 0.0, "isotope": "75As", "quadrupole_coupling_size_MHz": 46.8, "highest_NQR_line_MHz": 23.4}, "As2": {"Vzz_1e21_V_per_m2": -7.55, "asymmetry": 0.0, "isotope": "75As", "quadrupole_coupling_size_MHz": 56.7, "highest_NQR_line_MHz": 28.4}, "As3": {"Vzz_1e21_V_per_m2": -8.98, "asymmetry": 0.05, "isotope": "75As", "quadrupole_coupling_size_MHz": 67.5, "highest_NQR_line_MHz": 33.8}}}, "ground_state": {"method": "r²SCAN", "program": "dft", "energy_above_hull_meV_per_atom": 125, "magnetic_order": "none"}, "notes_on_the_results": {"notes": ["At Ir1, a coarser mesh of k-points changes the gradient by 14%.", "By Löwdin's projections in the DFT code, Ir1's d orbitals hold 8.28 electrons, and dxy + dx²−y² − (dxz + dyz)/2 − dz² is +0.03, with z along the axis of Vzz; Ir2's d orbitals hold 8.10 electrons, and dxy + dx²−y² − (dxz + dyz)/2 − dz² is −0.17, with z along the axis of Vzz. These counts move charge from anions to cations, so they compare only between sites with like neighbours, and to about 0.03 electron. A positive imbalance makes Vzz more positive, but uneven p orbitals, which aren't counted, often outweigh it.", "The gradient at Ir1 and Ir2 is less sure than the known error says.", "At Sr, Mg, As1, As2 and As3, a coarser mesh of k-points may change the gradient by up to a quarter, or by 0.04 × 10²¹ V/m² where it is small."]}, "run_times": {"this_property": ["r²SCAN single point with electric field gradients (10 atoms, 2,028 k-points): 4.9 min on 4 vCPUs (Intel Xeon).", "r²SCAN single point with electric field gradients on a coarser k-mesh as a check (10 atoms, 968 k-points): 68 s on 4 vCPUs (Intel Xeon).", "r²SCAN single point (10 atoms, 432 k-points): 23 s on 4 vCPUs (AMD EPYC).", "Together these used 26 vCPU-minutes."]}}